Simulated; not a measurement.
{"formula": "YbPdSn2", "space_group": "Cmcm", "property": "relaxed structure and formation energy", "method": {"name": "r²SCAN", "program": "dft", "known_error": "On alloys and other crystals with few anions or none in our tests, it missed measured formation enthalpies by 0.05 eV per atom and volumes by 1.5% on average."}, "notes": ["A learned potential took the relaxation's first steps, and DFT finished it. No distortion of lower symmetry was looked for, except any that an order of spins or orbitals brings, so the crystal may be unstable against one.", "The hull is built from a list of measured and predicted phases of these elements, in the same method. Most of those were relaxed by a learned potential and then loosely by DFT, which in a few left the potential's cell as it was.", "In our tests the cohesive energies of 22 transition metals missed by 0.4 eV per atom on average, and a compound carries its elements' errors in proportion.", "The states at the Fermi level are averaged over about 0.1 eV.", "The formation energy is relative to fcc Yb, fcc Pd (ferromagnetic in r²SCAN, unlike the real metal; the moments lower that metal by about 10 meV per Pd atom) and grey Sn.", "r²SCAN binds trivalent Yb too weakly, by about 0.6 eV for each Yb atom beyond its usual error, and divalent YbCl₂ by 0.4, in our tests against measurement. It also puts Yb's filled 4f levels too high, which narrows the gap of a compound of divalent Yb or closes it. r²SCAN puts grey tin, the reference for Sn, about 0.1 eV per atom too far below white tin, the metal (against the real difference in Mehl et al., arXiv:2010.07168). So a metal's formation energy can be about 0.1 eV too high for each Sn atom, as our fit to measured intermetallics also finds, with a wide scatter. That changes its energy above the hull only where elemental Sn is a competing phase."], "caution": "Some of these results are doubtful; see the notes after them.", "structure": {"cell": {"a": 4.424, "b": 11.172, "c": 7.342}, "sites": [["Yb", "4c", 0, 0.0727, 0.25], ["Pd", "4c", 0, 0.8019, 0.25], ["Sn", "8f", 0, 0.3613, 0.042]], "relaxed_in": "r²SCAN", "before_relaxation": {"source": "a measured one from the Crystallography Open Database", "space_group": "Cmcm", "cell": {"a": 4.424, "b": 11.086, "c": 7.384}, "sites": [["Yb", "4c", 0, 0.071, 0.25], ["Pd", "4c", 0, 0.7977, 0.25], ["Sn", "8f", 0, 0.3598, 0.0448]]}}, "values": {"formation_energy_eV_per_atom": -0.697, "energy_above_hull_meV_per_atom": 0, "cohesive_energy_eV_per_atom": 3.86, "band_gap_eV": 0.0, "states_at_fermi_level_per_eV_per_atom": 0.49, "unenhanced_sommerfeld_coefficient_mJ_per_K2_per_mol_of_atoms": 1.16, "density_g_per_cm3": 9.46, "volume_Å3_per_atom": 22.68, "magnetic_order": "none", "formation_energy_with_spin_orbit_eV_per_atom": -0.692, "band_gap_with_spin_orbit_eV": 0.0, "states_at_fermi_level_with_spin_orbit_per_eV_per_atom": null, "dimensions_of_bonding": 3, "is_polar": false, "nearest_neighbours_Å": {"Pd–Sn": 2.77, "Yb–Pd": 3.03}, "neighbours": {"Yb": "3 Pd (1 at 3.03 and 2 at 3.38 Å) and 10 Sn (4 at 3.17, 2 at 3.57 and 4 at 3.58 Å)", "Pd": "6 Sn (4 at 2.77 and 2 at 2.81 Å) and 3 Yb (1 at 3.03 and 2 at 3.38 Å)", "Sn": "3 Pd (2 at 2.77 and 1 at 2.81 Å), 4 Sn (1 at 3.05, 1 at 3.16 and 2 at 3.39 Å) and 5 Yb (2 at 3.17, 1 at 3.57 and 2 at 3.58 Å)"}, "lowest_mixture_of_other_formulas": [{"formula": "Yb2Pd3Sn5", "space_group": "Pnma", "share_of_atoms": 0.682, "formation_energy_eV_per_atom": -0.683, "structure_is_from": "Alexandria"}, {"formula": "Yb3Sn5", "space_group": "Cmcm", "share_of_atoms": 0.182, "formation_energy_eV_per_atom": -0.589, "structure_is_from": "the Materials Project"}, {"formula": "YbPdSn", "space_group": "Pnma", "share_of_atoms": 0.136, "formation_energy_eV_per_atom": -0.894, "structure_is_from": "the Materials Project"}], "energy_above_that_mixture_meV_per_atom": -2}, "measured": ["Measured at an unlisted temperature: a = 4.424 Å, b = 11.086 Å and c = 7.384 Å (Zeitschrift für Naturforschung B 56, 446, 2001; COD 7222824). The relaxed volume is 0.2% larger. In the measured cell, the relaxed fractional coordinates put every atom within 0.05 Å of its measured place.", "Measurements find no magnetic order, down to 2 K, by magnetic susceptibility, on a polycrystal (Čurlík et al., Journal of Physics: Condensed Matter, 2018).", "Measured: volume 22.63 Å³/atom (diffraction)."], "notes_on_the_results": {"notes": ["The values with spin–orbit coupling rest on a further run, with no atom moved. All the others leave it out. The states vary steeply with energy near the Fermi level, so their average can be far from the density at that level itself.", "Learned potentials relaxed some other structures of this formula and put them higher, and DFT didn't calculate them, so one may still be lower. The nearest is in space group Immm, and is estimated to lie about 35 meV per atom higher.", "The relaxed crystal is itself among the listed phases, one from the Materials Project, and the Materials Project or the COD lists a sample in its space group.", "No lower state came from starting with parallel or opposed spins."]}, "run_times": {"relaxation_and_ground_state": ["r²SCAN single point, 7 runs (8 atoms): from 20 s (192 k-points, light settings) to 2.7 min (192 k-points, spin-polarised, light settings) on 4 vCPUs (AMD EPYC), summing to 8.7 min.", "r²SCAN single point, 4 runs (16 atoms, 96 k-points, spin-polarised, light settings): 95 s to 1.7 min each on 16 vCPUs (AMD EPYC), summing to 6.6 min.", "r²SCAN relaxation, 3 runs (8 atoms): from 17 s (240 k-points, 2 steps) to 60 s (240 k-points, 10 steps) on 16 vCPUs (AMD EPYC), summing to 2.2 min.", "r²SCAN single point with band energies (8 atoms, 240 k-points, bands at 244 k-points): 20 s on 16 vCPUs (AMD EPYC).", "r²SCAN single point with density of states (8 atoms, 108 k-points, 864-point k-mesh for the density of states): 41 s on 4 vCPUs (AMD EPYC).", "r²SCAN+SOC single point with density of states (8 atoms, 108 k-points, 864-point k-mesh for the density of states): 2.2 min on 16 vCPUs (AMD EPYC).", "Together these used 3.6 vCPU-hours."]}}